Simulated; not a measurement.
{"reaction": "RhCp(C2Me2)(CO) → RhCp(CO) + butyne", "what": "Loss of C2Me2 from (2-butyne)(carbonyl)(cyclopentadienyl)rhodium as a neutral molecule, in the gas", "ligands": {"Cp": "cyclopentadienyl", "C2Me2": "2-butyne", "CO": "carbonyl"}, "about": "Each species is calculated as one uncharged molecule in vacuum, in its lowest form found, whatever its form in a real solid, liquid or vapour. Molecules are chosen to fill series, and some have never been made.", "series": ["Loss of C2Me2 from MCp(C2Me2)(CO) as a neutral molecule, in the gas", "Loss of L from RhCp(CO)L as a neutral molecule, in the gas"], "method": {"program": "The DFT code, in Gaussian basis sets, with all electrons and scalar relativity (X2C).", "structures": "Shapes, conformers and spins were searched with the learned potential OrbMol-v2. The lowest few of each spin were then relaxed in PBE0-D3(BJ), which also gave the harmonic vibrations. That used x2c-TZVPPall on C and H, and the energies' basis on other atoms.", "energies": "Single points on those structures, each with a search for lower electronic states, in x2c-TZVPPall (quadruple zeta from K on) with added diffuse functions, and with no counterpoise correction. Open shells are unrestricted, and so is a singlet where that lowers it. Each species has the spin that is lowest in ωB97M-V, which is the main method. ωB97M(2) is a double hybrid. Its second-order term can fail badly for a partly filled d shell, above all in the first row.", "CCSD(T)": "On restricted Hartree–Fock orbitals, in x2c-TZVPPall, plus MP2's change on going to x2c-QZVPPall with added diffuse functions. Hf to Hg instead have cc-pwCVTZ-PP and cc-pwCVQZ-PP, with core potentials. The valence is correlated, with any shells just under it, and the rest is frozen. It isn't extrapolated to a complete basis.", "thermal_terms": "An ideal gas at 1 bar, of rigid rotors with PBE0-D3(BJ)'s unscaled harmonic vibrations. The entropy of modes under about 100 cm⁻¹ is damped by Grimme's formula. Only one conformer counts, so entropies and free energies of floppy molecules are rough. All the methods share these terms, and the spin–orbit shift.", "charges_and_bond_orders": "Intrinsic charges and spin populations come from the DFT code's own form of intrinsic atomic orbitals, and bond orders are Wiberg–Mayer indices in similar orbitals.", "spin_orbit_coupling": "Its shift is that of self-consistent two-component PBE0, in a triple-zeta basis with spin–orbit core potentials on heavy atoms. A light degenerate radical has its first-order lowering instead, and a free F, Cl or Br atom has its hydride's shift plus that lowering (an atom's from the DFT code's built-in PBE atom)."}, "check_against_measurements": "This reaction counts as unchecked, as the check had too few cases like it. On 25 measured binding enthalpies of neutral ligands (mostly CO on transition metals, and amines and ethers on group 13), ωB97M-V is off by a mean of 13 kJ/mol (12%), and misses the marks that were set beforehand.", "check_of_the_search": "Of 139 random reactions that were searched again, with 2.5 times the effort and other random starts, 0 of 263 species and 2 of 32 saddles came out over 4 kJ/mol lower. The largest fall in a barrier was 41 kJ/mol (13%). The reaction enthalpies moved by a mean of 0.1 kJ/mol (0.04%). That leaves out 1 whose repeat hadn't ended.", "doubts": ["Some of these results are doubtful; see the notes after them."], "products_less_reactants": {"enthalpy_at_298_K_kJ_per_mol": {"ωB97M-V": 172.2, "PBE0-D3(BJ)": 188.6, "r²SCAN-D4": 197.0, "ωB97M(2)": 196.3, "CCSD(T)": 191.2}, "agreement": "The 5 values agree on its sign. They span 25 kJ/mol, or 14% of ωB97M-V's.", "its_parts_kJ_per_mol": {"ωB97M-V electronic energy": 180.0, "spin–orbit shift": -0.7, "PBE0-D3(BJ) zero-point energy": -8.8, "heating to 298 K": 1.8}, "PBE0-D3(BJ)_entropy_at_298_K_J_per_mol_K": 170, "ωB97M-V_Gibbs_energy_at_1_bar_kJ_per_mol": {"298 K": 121, "500 K": 86, "700 K": 51}, "D3(BJ)_dispersion's_part_of_PBE0's_value_kJ_per_mol": 20.9}, "the_broken_bond_in_PBE0-D3(BJ)": {"ligand": "C2Me2", "binds": "by 2 of its 2 possible donor atoms", "distances_Å": {"Rh–C": [2.102, 2.108]}, "sum_of_those_bonds'_orders": 0.95, "ligand's_intrinsic_charge_e": -0.13, "ligand's_Bader_charge_e": -0.07, "electronic_energy_to_part_the_unrelaxed_fragments_kJ_per_mol": 263, "their_relaxation_afterwards_kJ_per_mol": {"the rest": -4, "the ligand": -62}}, "ceilings_on_the_rate": {"method": "A rough ceiling, as no path was searched: the equilibrium constant, times the rate at which the two products would rejoin if every collision of hard spheres 5 Å across did so, and at most kT/h. A barrier to rejoining, a change of spin or the need to line up makes the real rate lower, perhaps by powers of ten. It's the forward rate alone, in the high-pressure limit, so a small molecule at a reactor's pressure can be far slower, and a surface far faster. The rates aren't checked against measurements, and an error of 10 kJ/mol changes one 8-fold at 300 °C. The methods share their entropies, whose error can be tenfold too, and isn't in the spread.", "200 °C": {"log10_of_the_rate_per_s": {"ωB97M-V": -0.3, "PBE0-D3(BJ)": -2.1, "r²SCAN-D4": -3.0, "ωB97M(2)": -2.9, "CCSD(T)": -2.3}, "spread_across_methods_in_powers_of_ten": 2.7, "in_ωB97M-V": {"set_by": "the products' parting", "ΔH_kJ_per_mol": 170, "log10_of_the_prefactor_of_exp(−ΔH/RT)_per_s": 18.6}}, "300 °C": {"log10_of_the_rate_per_s": {"ωB97M-V": 3.0, "PBE0-D3(BJ)": 1.5, "r²SCAN-D4": 0.8, "ωB97M(2)": 0.8, "CCSD(T)": 1.3}, "spread_across_methods_in_powers_of_ten": 2.3, "in_ωB97M-V": {"set_by": "the products' parting", "ΔH_kJ_per_mol": 169, "log10_of_the_prefactor_of_exp(−ΔH/RT)_per_s": 18.5}}, "400 °C": {"log10_of_the_rate_per_s": {"ωB97M-V": 5.3, "PBE0-D3(BJ)": 4.1, "r²SCAN-D4": 3.4, "ωB97M(2)": 3.5, "CCSD(T)": 3.9}, "spread_across_methods_in_powers_of_ten": 1.9, "in_ωB97M-V": {"set_by": "the products' parting", "ΔH_kJ_per_mol": 168, "log10_of_the_prefactor_of_exp(−ΔH/RT)_per_s": 18.4}}}, "species": [{"species": "RhCp(C2Me2)(CO)", "name": "(2-butyne)(carbonyl)(cyclopentadienyl)rhodium", "formula": "C10H11ORh", "spin": "singlet", "spins_tried": ["singlet", "triplet"], "starts_relaxed": {"by the learned potential": 38, "by DFT, until clearly higher": 2}, "in_PBE0-D3(BJ)": {"bonds_to_the_centre": [{"ligand": "Cp", "count": 1, "binds": "by 5 of its 5 possible donor atoms", "distances_Å": {"Rh–C": [2.211, 2.275, 2.275, 2.282, 2.307]}, "sum_of_those_bonds'_orders": 0.97, "ligand's_intrinsic_charge_e": -0.41}, {"ligand": "C2Me2", "count": 1, "binds": "by 2 of its 2 possible donor atoms", "distances_Å": {"Rh–C": [2.102, 2.108]}, "sum_of_those_bonds'_orders": 0.95, "ligand's_intrinsic_charge_e": -0.13}, {"ligand": "CO", "count": 1, "distances_Å": {"Rh–C": 1.816}, "bond_order": 1.13, "relaxed_force_constant_N_per_m": 351, "ligand's_intrinsic_charge_e": -0.11}], "angles_degrees": {"C–Rh–C2Me2": [91], "C–Rh–Cp": [137], "C2Me2–Rh–Cp": [132]}, "centre's_charge_e": {"intrinsic": 0.64, "Bader": 0.49}, "dipole_moment_D": 2.15, "highest_filled_level_eV": -5.71, "orbital_gap_eV": 5.17, "zero_point_energy_kJ_per_mol": 469.8, "entropy_at_298_K_J_per_mol_K": 482, "strongest_harmonic_infrared_bands_[cm⁻¹,km/mol]": [[802, 91], [1042, 79], [2069, 173], [2083, 731], [3037, 78]], "atoms_Å": "Rh 0.000 0.000 0.000; C 1.014 0.478 1.905; C -0.227 -0.115 2.261; C -0.214 -1.434 1.752; C 1.061 -1.685 1.165; C 1.828 -0.513 1.266; H 1.325 1.483 2.147; H -1.035 0.363 2.789; H -1.023 -2.146 1.817; H 1.370 -2.611 0.705; H 2.840 -0.375 0.920; C 0.057 -1.708 -2.800; C -0.658 -1.037 -1.713; C -1.675 -0.635 -1.099; C -3.112 -0.476 -0.865; H 0.724 -2.482 -2.415; H 0.674 -0.997 -3.354; H -0.646 -2.171 -3.497; H -3.397 0.577 -0.898; H -3.392 -0.856 0.120; H -3.689 -1.015 -1.621; C 0.106 1.531 -0.971; O 0.162 2.488 -1.601"}}, {"species": "RhCp(CO)", "name": "carbonyl(cyclopentadienyl)rhodium", "formula": "C6H5ORh", "spin": "singlet", "spins_tried": ["singlet", "triplet"], "electronic_energies_of_other_low_spins_over_this_one_kJ_per_mol": {"triplet": {"ωB97M-V": 8.7, "PBE0-D3(BJ)": 3.5, "r²SCAN-D4": 1.0, "ωB97M(2)": 16.2}}, "starts_relaxed": {"by the learned potential": 82, "by DFT, until clearly higher": 2}, "in_PBE0-D3(BJ)": {"bonds_to_the_centre": [{"ligand": "Cp", "count": 1, "binds": "by 5 of its 5 possible donor atoms", "distances_Å": {"Rh–C": [2.115, 2.259, 2.259, 2.307, 2.308]}, "sum_of_those_bonds'_orders": 1.35, "ligand's_intrinsic_charge_e": -0.33}, {"ligand": "CO", "count": 1, "distances_Å": {"Rh–C": 1.829}, "bond_order": 1.17, "relaxed_force_constant_N_per_m": 320, "ligand's_intrinsic_charge_e": -0.15}], "angles_degrees": {"C–Rh–Cp": [137]}, "centre's_charge_e": {"intrinsic": 0.49, "Bader": 0.39}, "dipole_moment_D": 2.36, "highest_filled_level_eV": -5.4, "orbital_gap_eV": 2.83, "zero_point_energy_kJ_per_mol": 239.7, "entropy_at_298_K_J_per_mol_K": 364, "strongest_harmonic_infrared_bands_[cm⁻¹,km/mol]": [[565, 19], [788, 72], [1030, 21], [1388, 12], [2065, 1076]], "atoms_Å": "Rh 0.000 0.000 0.000; C 1.709 1.435 -0.586; C 0.484 2.105 -0.661; C -0.117 2.011 0.646; C 0.835 1.415 1.550; C 1.925 1.011 0.772; H 2.392 1.267 -1.405; H 0.049 2.567 -1.531; H -1.059 2.452 0.933; H 0.705 1.276 2.610; H 2.794 0.477 1.127; C -1.739 -0.560 0.103; O -2.834 -0.896 0.172"}}, {"species": "butyne", "name": "2-butyne", "formula": "C4H6", "smiles": "CC#CC", "spin": "singlet"}], "notes_on_the_results": {"doubts": ["The DFT code warned of RhCp(CO) in r²SCAN-D4 (changed spin), so that method's value is less sure.", "In ωB97M-V the triplet of RhCp(CO) is only 9 kJ/mol higher, which is too little to be sure of its spin."]}, "run_times": ["search over shapes, conformers and spins, with the learned potential OrbMol-v2, 3 runs (10 to 23 atoms): 20 to 181 s each on 4 vCPUs (AMD EPYC).", "PBE0-D3(BJ) relaxations and vibrations, in the DFT code (23 atoms): 230 s on 16 vCPUs (AMD EPYC).", "single points in four functionals, with PBE0's charges and bond orders, in the DFT code (23 atoms): 134 s on 16 vCPUs (AMD EPYC).", "PBE0-D3(BJ) relaxations and vibrations, in the DFT code (13 atoms): 498 s on 8 vCPUs (AMD EPYC).", "single points in four functionals, with PBE0's charges and bond orders, in the DFT code, 2 runs (13 atoms): 153 to 234 s each on 8 vCPUs (AMD EPYC).", "PBE0-D3(BJ) relaxations and vibrations, in the DFT code (10 atoms): 13 s on 4 vCPUs (AMD EPYC).", "single points in four functionals, with PBE0's charges and bond orders, in the DFT code (10 atoms): 22 s on 4 vCPUs (AMD EPYC).", "PBE0 single points without and with spin–orbit coupling, in the DFT code (23 atoms): 24 s on 8 vCPUs (AMD EPYC).", "CCSD(T) in a triple-zeta basis, and MP2 in a quadruple-zeta one, in the DFT code (23 atoms): 38 s on one H200.", "PBE0 single points without and with spin–orbit coupling, in the DFT code, 2 runs (10 to 13 atoms): 4 to 126 s each on 4 vCPUs (AMD EPYC).", "CCSD(T) in a triple-zeta basis, and MP2 in a quadruple-zeta one, in the DFT code (13 atoms): 193 s on 16 vCPUs (AMD EPYC).", "CCSD(T) in a triple-zeta basis, and MP2 in a quadruple-zeta one, in the DFT code (10 atoms): 13 s on 8 vCPUs (AMD EPYC).", "PBE0-D3(BJ) single points of the two unrelaxed fragments, in the DFT code (13 atoms): 34 s on 8 vCPUs (AMD EPYC)."]}